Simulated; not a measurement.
{"formula": "AgFe2F8", "space_group": "C2/m", "property": "magnetic ground state among collinear orders", "method": {"name": "r²SCAN+U (U = 2.5 eV on Fe)", "program": "dft", "known_error": "On oxides and halides with a U in our tests, it told rightly whether a magnet has a net moment or is an antiferromagnet in 158 of 184, missed measured ordered moments by 0.3 μB on average, and gave an order to 10 of 11 that really have none. Its competing phases and elements may have used any of our builds. Put on one zero, their energies agreed within 0.13 meV per atom in nine of ten, but about one magnetic run in fifty ended in another state."}, "notes": ["The moments are spins alone, and a site's is that within a sphere whose radius is about 0.4 of its atom's shortest bond."], "caution": "Some of these results are doubtful; see the notes after them.", "structure": {"cell": {"a": 8.207, "b": 6.309, "c": 5.372, "beta": 100.27}, "sites": [["Ag", "2a", 0, 0, 0], ["Fe", "4i", 0.3167, 0, 0.5523], ["F", "4i", 0.2007, 0, 0.828], ["F", "4i", 0.4412, 0, 0.2775], ["F", "8j", 0.1423, 0.192, 0.3433]], "relaxed_in": "r²SCAN+U (U = 2.5 eV on Fe)", "starting_structure": "a calculated one from the Alexandria database"}, "values": {"magnetic_order": "antiferromagnetic", "kind_of_order_is_decided_in_this_method": true, "net_moment_μB_per_formula_unit": 0.0, "site_moments_μB": {"Ag": [0.55, -0.55], "Fe": [4.03, -4.03]}, "list_of_orders": [{"order": "the ground state's order (spins opposed in all of the Fe–Fe pairs at 3.14 Å, all at 3.36 Å, none of the Ag–Fe pairs at 3.58 Å, all at 3.82 Å and all at 4.11 Å)", "energy_meV_per_magnetic_atom": -81}, {"order": "spins opposed in none of the Fe–Fe pairs at 3.14 Å, half at 3.36 Å, none of the Ag–Fe pairs at 3.58 Å, all at 3.82 Å and half at 4.11 Å", "energy_meV_per_magnetic_atom": -70}, {"order": "spins opposed in all of the Fe–Fe pairs at 3.14 Å, half at 3.36 Å, all of the Ag–Fe pairs at 3.58 Å, all at 3.82 Å and half at 4.11 Å", "energy_meV_per_magnetic_atom": -69}, {"order": "Ag opposed to Fe (spins opposed in none of the Fe–Fe pairs at 3.14 Å, none at 3.36 Å, all of the Ag–Fe pairs at 3.58 Å, all at 3.82 Å and all at 4.11 Å)", "energy_meV_per_magnetic_atom": -64}, {"order": "parallel spins", "energy_meV_per_magnetic_atom": 0}]}, "ground_state": {"method": "r²SCAN+U", "program": "dft", "energy_above_hull_meV_per_atom": 82}, "notes_on_the_results": {"notes": ["By their coarse meshes of k-points, the list's energies can be several meV off.", "Spins are opposed in all of the Fe–Fe pairs at 3.16 Å and in all at 3.35 Å. The pairs that F bridges at over 140° are Ag–F–Fe at 3.84 Å (156°), all opposed.", "This is the lowest state found from 19 collinear starts. The list's distances and energies, per Ag or Fe atom, are from rougher runs with fewer k-points, on the structure relaxed from parallel spins. With the two compared states relaxed and with the full k-points, this state lies 88 meV per Ag or Fe atom below parallel spins. The list leaves out further states, from −65 up.", "The crystal has moments on Ag, which has no U, and in our tests on such compounds the gap in r²SCAN+U was typically a third of HSE06's."]}}